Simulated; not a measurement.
{"formula": "ScNi2Ir", "space_group": "P4/mmm", "property": "magnetic ordering temperature, exchange couplings and magnons", "method": {"name": "r²SCAN linear response, with a classical Monte Carlo", "program": "The DFT code and UppASD 6.0.2"}, "notes": ["The spins are turned slightly, with all the electrons free to relax, and the energy is mapped on E = −Σ J e·e over pairs of unit vectors, so a positive J favours parallel spins.", "The Curie–Weiss temperature is much rougher than an ordering temperature, and can have the wrong sign where couplings compete.", "A coupling's neighbours are the number of such pairs that an atom of its first site has, on average.", "The values leave out spin–orbit coupling.", "The remaining notes are on the crystal's structure and ground state.", "r²SCAN can give a metal moments that are too large, or that the real one lacks, and can choose the wrong order."], "caution": "Some of these results are doubtful; see the notes after them.", "structure": {"cell": {"a": 3.765, "c": 3.783}, "sites": [["Sc", "1a", 0, 0, 0], ["Ni", "2e", 0, 0.5, 0.5], ["Ir", "1c", 0.5, 0.5, 0]], "relaxed_in": "r²SCAN", "starting_structure": "a calculated one from the Alexandria database"}, "values": {"curie_temperature_K": 295, "mean_field_temperature_K": 354, "curie_weiss_temperature_K": 354, "model_keeps_the_order": true, "magnon_bandwidth_meV": 577, "mean_spins_with_what_they_induce_μB": {"Ni": 0.5}, "chief_couplings": [{"pair": "Ni–Ni", "distance_Å": 2.66, "neighbours": 4, "J_meV": 10.1}, {"pair": "Ni–Ni", "distance_Å": 3.76, "neighbours": 2, "J_meV": 2.0}, {"pair": "Ni–Ni", "distance_Å": 3.76, "neighbours": 2, "J_meV": -0.6}, {"pair": "Ni–Ni", "distance_Å": 3.78, "neighbours": 2, "J_meV": 3.5}, {"pair": "Ni–Ni", "distance_Å": 4.63, "neighbours": 8, "J_meV": 3.7}, {"pair": "Ni–Ni", "distance_Å": 5.33, "neighbours": 8, "J_meV": 2.2}, {"pair": "Ni–Ni", "distance_Å": 5.33, "neighbours": 4, "J_meV": -1.6}, {"pair": "Ni–Ni", "distance_Å": 5.95, "neighbours": 8, "J_meV": 0.41}]}, "ground_state": {"method": "r²SCAN", "program": "dft", "energy_above_hull_meV_per_atom": 84, "magnetic_order": "ferromagnetic"}, "notes_on_the_results": {"notes": ["In this calculation it is a metal. The moments on Sc (0.12 μB) and Ir (0.16 μB) count as induced, and not as spins. Induced moments are by Hirshfeld's partitioning.", "All of one atom's couplings add up to: Ni +91.5 meV. The model fades them out between 12 and 24 Å, and each sum is of the faded ones, though the chief couplings are given whole.", "In the model this order is stable against every small turn, so no spiral, canting or other order lies lower.", "Moments this small change their size as they turn, which the model leaves out, so the temperatures may be wrong by a factor of two or more.", "The magnons are from linear spin-wave theory without anisotropy, and the stiffness D of ħω = Dq² is 991 meV Å², the geometric mean of three principal values that run from 610 to 1300. That is an exchange stiffness A of 7.4 pJ/m. But the long waves depend too much on distant couplings for that to be given as a value. The higher magnons would be broadened by the electrons' spin flips. The model holds these small moments at a fixed size, so its magnons may be far off.", "The response is on a k-mesh of 2,197 points, with a smearing of 0.1 eV.", "A metal's distant couplings converge slowly. In our test on 142 metals of up to 16 atoms, by the force theorem, a k-mesh 1.5 times as fine, with the couplings faded out by 36 Å, changed the mean-field temperature by a median 1%. It changed those stiffnesses and magnon speeds that we would give as values by a median 3%, and one in ten by over 14%, and it reversed the order's stability against small turns in 9 of the metals."]}, "run_times": {"this_property": ["r²SCAN single point (4 atoms, 250 k-points, spin-polarised, light settings): 5 s on 4 vCPUs (Intel Xeon).", "r²SCAN single point with exchange couplings (4 atoms, 13×13×13 k-mesh, spin-polarised): 6.9 min on 4 vCPUs (Intel Xeon).", "UppASD, classical Heisenberg Monte Carlo temperature scan with the model's ground state and spin waves (2 spins and 2,120 couplings per cell, supercells of some thousands of spins): 7.1 min on 4 vCPUs (AMD EPYC).", "Together these used 56 vCPU-minutes."]}}